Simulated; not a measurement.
{"property": "nucleation of a metal on a surface: a small cluster, flat against heaped", "metal": "Co", "atoms": 2, "substrate": "bare monoclinic WO₃(001)", "series": ["Co clusters on bare monoclinic WO₃(001), by the number of atoms", "Clusters of 2 atoms on bare monoclinic WO₃(001), by the metal", "Clusters of 2 Co atoms, by the substrate"], "slab": "The slab was cut from the bulk crystal, with 4 layers of octahedra, of which the lowest 2 are held. Half of the outer W keep their upright O. Its back is bare and relaxed. Its cell has 128 atoms. The crystal's relaxed lattice is up to 2.5% from the measured one (Acta Cryst. B 25, 1420), and the slab's W planes lie 3 to 4% further apart than in that relaxed crystal. A metal can give electrons to this oxide's low empty band. Its energies would then depend more on the cell, the k-mesh and any self-trapping, which weren't tested here.", "method": "Plane-wave PAW DFT, with a dipole correction, a 2×2 k-mesh and 0.03 eV of Gaussian smearing, from which the energies are extrapolated to none. r²SCAN+rVV10 (cutoff 570 eV) chose the structures. PBEsol (510 eV) and rev-vdW-DF2 (510 eV) relaxed those again wherever they give a value, with no wider search. All are on r²SCAN+rVV10's lattice. HSE06+D3(BJ) (510 eV) gives single points on r²SCAN+rVV10's structures. In the DFT code each final energy had a search for lower electronic states with collinear spins, which doesn't try every magnetic order. There is no spin–orbit, zero-point or thermal term, and no vibrations were calculated. The free atom is in each method's lowest state, which needn't be the real atom's.", "search": "The learned potentials PET-MAD-S v1.6.0 and PET-OMat-S v1.0.0 (with D3) and a third one relaxed 406 random, grown and altered starts, some of them as deep as the lone adatom, and any that split or came within 4.3 Å of its periodic image was dropped. r²SCAN+rVV10 at 450 eV on a 1×1 k-mesh shifted off Γ began to relax 21 of their low structures, and went on with 8, of which 4 had the full settings. A potential also chose some of the relaxations' steps, but every structure here ends on DFT's own forces (at most 0.06 eV/Å, or 0.08 in the other relaxed methods).", "definitions": "A cluster is heaped if an atom sits on top of others, or stands over 1.2 Å above one and clearly further from the slab, so an upright one counts. Any other is called flat, and can be tilted, puckered or even three-dimensional. Either may be a saddle. One under which a bond of the slab has parted counts apart, as reacted. Reactions, alloying and defects weren't searched for. But for their difference, the energies are of the lower of flat and heaped, and a positive binding is a gain.", "known_errors": "This method missed our own marks against measurements. In r²SCAN+rVV10, dimers' binding on metals had a median error of 47% (0.09 eV; always guessing the measured median gives 34%), too strong in 6 of 14, with the right sign in 10 of 11 changes over 0.1 eV. Lone atoms' binding, nearly all on metals, had a median error of 26% (0.53 eV; always guessing the measured median gives 15%), too strong in 21 of 26, with the right sign in 48 of 62 changes over 0.1 eV. Whether the flat cluster of six is the lower gave the observed wetting in 50 of 59 pairs, and wrongly said 'wets' in 9 and 'does not wet' in 0, while guessing that metals alone are wetted gets 50. No nitride, silica or passivated face was among these. A search of twice the effort from another seed, on 25 random pairs of this sort, ended over 0.1 eV lower for 8 of 129 structures and as much higher for 1 (by at most 1.2 eV, or 11% of that one's binding against free atoms). It found 6 forms that the first hadn't, and missed 3. With a denser mesh (and a metal one layer thicker) or a wider sheet, the binding per atom of 12 clusters of four against free atoms moved by at most 0.09 eV (2%). Heaped less flat moved by at most 0.11 eV (10% of its mean size), but for one case whose new search missed the lowest heap, by 2.0 eV.", "doubts": ["Some of these results are doubtful; see the notes after them."], "note": "Its heaped form reaches 1.6 Å deeper than the flat one, into the surface or a hollow of it, and so isn't a mound on top.", "energies_eV": {"heaped less flat, for the whole cluster (positive if flat is lower)": {"r²SCAN+rVV10": 0.15, "PBEsol": -0.21, "rev-vdW-DF2": -0.12, "HSE06+D3(BJ)": -0.25}, "binding per atom, against lone adatoms": {"r²SCAN+rVV10": -0.48, "PBEsol": -0.06, "rev-vdW-DF2": -0.01, "HSE06+D3(BJ)": -0.77}, "binding of the last atom, against a lone adatom": {"r²SCAN+rVV10": -0.95, "PBEsol": -0.13, "rev-vdW-DF2": -0.02, "HSE06+D3(BJ)": -1.53}, "energy per atom over the bulk metal": {"r²SCAN+rVV10": 1.14, "PBEsol": 1.44, "rev-vdW-DF2": 1.47}, "binding per atom, against free atoms": {"r²SCAN+rVV10": 3.75, "PBEsol": 4.38, "rev-vdW-DF2": 3.7, "HSE06+D3(BJ)": 2.73}}, "agreement_on_the_sign": {"heaped less flat, for the whole cluster (positive if flat is lower)": "the methods disagree", "binding per atom, against lone adatoms": "too close to tell, as a value is within 0.04 eV of zero"}, "structures_in_r²SCAN+rVV10": {"surface_cell_ang": [[10.42, 0.0], [-0.04, 10.42]], "flat": {"shape": "a line", "raised_atoms": 0, "distances_between_neighbours_ang": [2.53], "each_atom's_nearest_in_the_slab_ang": ["O 1.90, O 1.94, O 2.01", "O 1.98, O 1.99, O 2.08, O 2.23"], "heights_over_the_clean_slab's_highest_atom_but_H_ang": [-0.9, -0.59], "largest_move_of_a_slab_atom_but_H_ang": 0.68, "bader_charge_e": 1.79, "atoms'_Hirshfeld_moments_muB": [1.8, 2.2], "moment_of_the_cell_muB": 4.3, "work_function_eV": 5.32, "binding_within_the_cluster_lifted_off_and_frozen_eV": 1.73, "binding_of_that_frozen_cluster_to_the_slab_eV": 5.77, "distance_to_its_periodic_image_ang": 8.7, "atoms_from_its_middle_ang": ["Co -0.95 -0.82 -0.15", "Co 0.95 0.82 0.15"], "nearest_slab_atoms_ang": ["O 0.81 -1.13 0.49", "O -2.65 -0.23 -0.87", "O 1.30 2.75 0.46", "O -0.28 -0.70 -2.04", "O 2.39 -0.03 -1.09", "O 0.17 1.90 -1.63", "W -1.44 1.04 -1.75", "W 1.19 -1.67 -1.30", "O -2.37 -2.87 -1.30", "O 0.19 -3.25 -1.28", "W 1.40 3.51 -1.14", "O 2.85 2.41 -1.67", "W -3.91 -1.75 -0.91", "O -3.95 -2.01 0.76"]}, "heaped": {"shape": "a line", "raised_atoms": 1, "distances_between_neighbours_ang": [2.41], "each_atom's_nearest_in_the_slab_ang": ["O 1.87, O 1.87, O 1.88, O 1.88", "O 1.85, O 1.88"], "heights_over_the_clean_slab's_highest_atom_but_H_ang": [-2.51, -0.11], "largest_move_of_a_slab_atom_but_H_ang": 0.8, "bader_charge_e": 1.95, "atoms'_Hirshfeld_moments_muB": [0.8, 2.2], "moment_of_the_cell_muB": 3.5, "work_function_eV": 4.92, "binding_within_the_cluster_lifted_off_and_frozen_eV": 1.86, "binding_of_that_frozen_cluster_to_the_slab_eV": 5.49, "distance_to_its_periodic_image_ang": 10.4, "atoms_from_its_middle_ang": ["Co 0.10 0.00 -1.20", "Co -0.10 0.00 1.20"], "nearest_slab_atoms_ang": ["O -0.03 1.83 0.98", "O -1.27 1.28 -1.33", "O -1.32 -1.22 -1.27", "O -0.19 -1.87 1.05", "O 1.50 1.26 -1.12", "O 1.48 -1.21 -0.79", "W 0.03 -2.61 -0.58", "W 0.07 2.68 -0.62", "W 2.94 -0.04 -1.23", "W -2.79 0.08 -1.24", "O 0.33 -2.66 -2.60", "O 0.13 2.98 -2.62"]}}, "states_in_HSE06+D3(BJ)": {"flat": {"moment_of_the_cell_muB": 4.3, "work_function_eV": 5.2}, "heaped": {"moment_of_the_cell_muB": 3.5, "work_function_eV": 5.07}, "clean slab": {"band_edges_from_the_vacuum_on_a_2x2_mesh_through_Gamma_eV": [-9.0, -6.79]}, "D3's_part_of_heaped_less_flat_which_can_jump_with_coordination_eV": -0.32}, "lone_adatom": {"binding_against_the_free_atom_eV": {"r²SCAN+rVV10": 4.23, "PBEsol": 4.44, "rev-vdW-DF2": 3.71, "HSE06+D3(BJ)": 3.49}, "in_r²SCAN+rVV10": {"each_atom's_nearest_in_the_slab_ang": ["O 2.00, O 2.00, O 2.05, O 2.08, O 2.09"], "heights_over_the_clean_slab's_highest_atom_but_H_ang": [-0.95], "largest_move_of_a_slab_atom_but_H_ang": 0.53, "bader_charge_e": 1.34, "atoms'_Hirshfeld_moments_muB": [2.6], "moment_of_the_cell_muB": 2.6, "work_function_eV": 5.72}}, "free_atom's_unpaired_electrons": {"r²SCAN+rVV10": 3.0, "PBEsol": 3.0, "rev-vdW-DF2": 3.0, "HSE06+D3(BJ)": 3.0}, "bulk_metal_cohesive_energy_eV": {"r²SCAN+rVV10": 4.89, "PBEsol": 5.82, "rev-vdW-DF2": 5.17}, "fcc_Co_over_the_hcp_that_is_the_reference_eV": {"r²SCAN+rVV10": -0.04, "PBEsol": 0.02, "rev-vdW-DF2": 0.02}, "clean_slab_in_r²SCAN+rVV10": {"band_edges_from_the_vacuum_on_a_2x2_mesh_through_Gamma_eV": [-8.25, -6.91]}, "notes_on_the_results": {"doubts": ["Under the lone adatom, a slab atom over 4.5 Å away moved by 0.4 Å, so its energy may include a change of the surface itself.", "The lone adatom lies 0.9 Å below the slab's highest atom but H, and so in the surface or a hollow of it.", "An atom of the flat cluster lies 0.9 Å below the slab's highest atom but H, and so in the surface or a hollow of it.", "An atom of the heaped cluster lies 2.5 Å below the slab's highest atom but H, and so in the surface or a hollow of it.", "The program questioned the state or energy of the lone adatom in HSE06+D3(BJ) (dispersion_reference_change), the flat cluster in HSE06+D3(BJ) (dispersion_reference_change, excitonic_instability), the heaped cluster in HSE06+D3(BJ) (dispersion_reference_change) and the clean slab in HSE06+D3(BJ) (dispersion_reference_change)."]}, "run_times": ["relaxations with a learned potential, and not DFT, 6 runs (129 to 130 atoms): 1 to 14 s each on one shared H100.", "search for a cluster's structures on the learned potential PET-MAD-S v1.6.0, 2 runs (129 to 130 atoms): 834 to 1,177 s each on 8 vCPUs (AMD EPYC).", "search for a cluster's structures on the learned potential PET-OMat-S v1.0.0, 2 runs (129 to 130 atoms): 670 to 766 s each on 8 vCPUs (AMD EPYC, Intel Xeon).", "r²SCAN+rVV10 points of a first look at a cluster, in the DFT code, 14 runs (129 to 130 atoms): 236 to 998 s each on 8 vCPUs (AMD EPYC, AMD EPYC 9755, Intel Xeon).", "r²SCAN+rVV10 points of a first look at a cluster (first steps chosen on PET-MAD-S v1.6.0, corrected to them), in the DFT code, 8 runs (129 to 130 atoms): 311 to 1,235 s each on 8 vCPUs (AMD EPYC, AMD EPYC 9755, Intel Xeon).", "r²SCAN+rVV10 points of a first look at a cluster (first steps chosen on PET-OMat-S v1.0.0, corrected to them), in the DFT code, 7 runs (129 to 130 atoms): 321 to 1,896 s each on 8 vCPUs (AMD EPYC, AMD EPYC 9755, Intel Xeon).", "r²SCAN+rVV10 points that relax a cluster (first steps chosen on PET-OMat-S v1.0.0, corrected to them), in the DFT code, 5 runs (129 to 130 atoms): 1,551 to 2,336 s each on 8 vCPUs (AMD EPYC, Intel Xeon).", "r²SCAN+rVV10 points that relax a cluster, in the DFT code, 6 runs (129 to 130 atoms): 545 to 1,959 s each on 8 vCPUs (Intel Xeon).", "r²SCAN+rVV10 points that relax a cluster (first steps chosen on PET-MAD-S v1.6.0, corrected to them), in the DFT code (130 atoms): 1,186 s on 8 vCPUs (AMD EPYC).", "r²SCAN+rVV10 points that relax a cluster, with the search for lower states, in the DFT code, 4 runs (129 to 130 atoms): 1,628 to 7,008 s each on 16 vCPUs (AMD EPYC, Intel Xeon).", "r²SCAN+rVV10 points that relax a cluster, with the search for lower states (first steps chosen on PET-MAD-S v1.6.0, corrected to them), in the DFT code (130 atoms): 2,833 s on 16 vCPUs (Intel Xeon).", "r²SCAN+rVV10 points that relax a cluster, with the search for lower states (first steps chosen on PET-OMat-S v1.0.0, corrected to them), in the DFT code (130 atoms): 4,522 s on 16 vCPUs (Intel Xeon).", "search for a cluster's structures at the lone adatom's depth, on the learned potential PET-MAD-S v1.6.0 (130 atoms): 239 s on 16 vCPUs (AMD EPYC).", "search for a cluster's structures at the lone adatom's depth, on the learned potential PET-OMat-S v1.0.0 (130 atoms): 281 s on 16 vCPUs (AMD EPYC).", "PBEsol points that relax a cluster, with the search for lower states, in the DFT code, 2 runs (129 to 130 atoms): 565 to 901 s each on 16 vCPUs (AMD EPYC, Intel Xeon).", "rev-vdW-DF2 points that relax a cluster, with the search for lower states, in the DFT code, 2 runs (129 to 130 atoms): 1,258 to 2,807 s each on 16 vCPUs (Intel Xeon).", "HSE06+D3(BJ) single point of a cluster on its slab, with the search for lower states, in the DFT code, 3 runs (129 to 130 atoms): 131 to 309 s each on one H100.", "r²SCAN+rVV10 single points of a cluster lifted off its slab, with the search for lower states, in the DFT code, 2 runs (2 atoms): 374 to 642 s each on 8 vCPUs (AMD EPYC 9755).", "PBEsol points that relax a cluster, with the search for lower states (first steps chosen on PET-MAD-S v1.6.0, corrected to them), in the DFT code (130 atoms): 801 s on 16 vCPUs (AMD EPYC).", "rev-vdW-DF2 points that relax a cluster, with the search for lower states (first steps chosen on PET-MAD-S v1.6.0, corrected to them), in the DFT code (130 atoms): 1,806 s on 16 vCPUs (Intel Xeon).", "r²SCAN+rVV10 relaxation of a clean slab (128 atoms): 417 s on 16 vCPUs (AMD EPYC).", "test of whether clusters break a slab's bonds, on the learned potential PET-MAD-S v1.6.0 (132 atoms): 294 s on 4 vCPUs (Intel Xeon).", "test of whether clusters break a slab's bonds, on the learned potential PET-OMat-S v1.0.0 (132 atoms): 357 s on 4 vCPUs (Intel Xeon).", "drawing of a cluster's random starts, 14 runs (129 to 134 atoms): 3 to 5 s each on 4 vCPUs (AMD EPYC, Intel Xeon).", "PBEsol relaxation of a clean slab, 2 runs (128 atoms): 97 to 376 s each on 16 vCPUs (AMD EPYC).", "rev-vdW-DF2 relaxation of a clean slab, 2 runs (128 atoms): 125 to 245 s each on 16 vCPUs (AMD EPYC, Intel Xeon 6975P-C).", "r²SCAN+rVV10 single point of a clean slab, with the search for lower states, in the DFT code (128 atoms): 325 s on 16 vCPUs (Intel Xeon).", "r²SCAN+rVV10 states of a free atom in the DFT code (1 atoms): 275 s on 8 vCPUs (AMD EPYC).", "r²SCAN+rVV10 relaxation of a bulk metal in the DFT code, 2 runs (1 to 2 atoms): 14 to 17 s each on 8 vCPUs (AMD EPYC).", "r²SCAN+rVV10 single point of a clean slab, for its band edges, in the DFT code (128 atoms): 28 s on 32 vCPUs (Intel Xeon).", "PBEsol single point of a clean slab, with the search for lower states, in the DFT code (128 atoms): 349 s on 16 vCPUs (Intel Xeon).", "PBEsol states of a free atom in the DFT code (1 atoms): 52 s on 8 vCPUs (AMD EPYC).", "PBEsol relaxation of a bulk metal in the DFT code, 2 runs (1 to 2 atoms): 7 to 13 s each on 8 vCPUs (AMD EPYC).", "rev-vdW-DF2 single point of a clean slab, with the search for lower states, in the DFT code (128 atoms): 289 s on 16 vCPUs (AMD EPYC 9755).", "rev-vdW-DF2 states of a free atom in the DFT code (1 atoms): 67 s on 8 vCPUs (AMD EPYC).", "rev-vdW-DF2 relaxation of a bulk metal in the DFT code, 2 runs (1 to 2 atoms): 10 to 15 s each on 8 vCPUs (AMD EPYC).", "HSE06+D3(BJ) single point of a clean slab, with the search for lower states, in the DFT code (128 atoms): 2,137 s on 32 vCPUs (Intel Xeon).", "HSE06+D3(BJ) states of a free atom in the DFT code (1 atoms): 136 s on 8 vCPUs (AMD EPYC).", "HSE06+D3(BJ) single point of a clean slab, for its band edges, in the DFT code (128 atoms): 59 s on 32 vCPUs (AMD EPYC)."]}